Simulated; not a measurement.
{"material": "amorphous Tm₀.₇Sr₀.₃O₁.₃₅ on GaN", "family": "amorphous insulators on GaN and silicon carbide", "design": {"channel": "GaN", "host": "Tm", "guest": "Sr", "share": 0.3, "nitrogen": 0}, "what": "one cell of amorphous Tm₀.₇Sr₀.₃O₁.₃₅", "formula": "Sr13Tm30O58", "method": "Quenched from the melt with the learned potential PET-MAD, which also gave the vibrations, and relaxed with its cell in r²SCAN (our DFT code). The gap with vibrations is from one snapshot, so its difference from the gap at rest is noisy. A gap is at Γ. It passes over one filled level for every 20 anions, and up to as many empty ones that are spread over fewer than ten atoms. The optical permittivity is from r²SCAN in VASP.", "check_against_measurements": {"summary": "Barriers for holes were compared with 18 photoemission values from three groups, mostly of simple oxides on GaN. A change of insulator within one group's values was 0.63 eV off, against 1.03 eV for predicting no change, but among the metal oxides alone it was hardly better than predicting no change. Barriers for electrons failed the same check (1.6 eV off, no better than no change), and oxynitrides, the interface's own dipole and the other properties are unchecked.", "properties": {"barrier for holes": {"bar": "missed, with an error in a change of 0.63 eV, where 0.5 was allowed and predicting no change gives 1.03", "least_change_taken_as_resolved": "0.65 eV"}}, "failed": {"barrier for electrons": "an error in a change of 1.63 eV, against a bar of 0.50 and 1.60 for predicting no change"}}, "caveats": ["The learned potential treated Tm as Lu. DFT has Tm with its 4f shell in the core, so the edges leave out any 4f levels.", "The hybrid's gaps of these glasses can miss those of real films by about 2 eV either way. Silica's is 9.9 eV against a measured 8.9 (Afanas'ev and Stesmans, 2000), and MgO's barriers on GaN are 2.3 eV for holes and 0.1 for electrons, against a measured 1.2 and 2.8 (Supardan and colleagues, 2019)."], "caution": "Some of these results are doubtful; see the notes after them.", "quench_ps": 13.8, "partly_crystallised": false, "density_g_cm3": 7.336, "optical_permittivity_zz": 3.549, "gap_ev": {"r2scan": 3.348, "hse06": 4.342, "dielectric_dependent_pbe0": 5.351, "dielectric_dependent_pbe0_with_vibrations": 5.131}, "cations": {"Sr": {"anions_around": 5.923, "median_bond_angstrom": 2.531}, "Tm": {"anions_around": 5.633, "median_bond_angstrom": 2.229}}, "largest_force_left_ev_angstrom": 0.017, "structure_from_learned_potential": {"lattice_angstrom": [[11.745, 0.0, 0.0], [0.0, 11.745, 0.0], [0.0, 0.0, 11.745]], "sites_fractional": [["O", 0.5024, 0.531, 0.9663], ["Sr", 0.8082, 0.2461, 0.9531], ["Tm", 0.3525, 0.5546, 0.0654], ["Sr", 0.8803, 0.7376, 0.2699], ["O", 0.4321, 0.8573, 0.4297], ["O", 0.2248, 0.6573, 0.129], ["Tm", 0.7527, 0.6721, 0.778], ["Sr", 0.6156, 0.7806, 0.363], ["Sr", 0.4825, 0.7366, 0.8586], ["Tm", 0.3561, 0.0224, 0.4463], ["O", 0.207, 0.3955, 0.3309], ["O", 0.9055, 0.6771, 0.6626], ["Tm", 0.9557, 0.5202, 0.9546], ["Tm", 0.7943, 0.9631, 0.0861], ["O", 0.2167, 0.1157, 0.9208], ["O", 0.6895, 0.0965, 0.0368], ["O", 0.3011, 0.6543, 0.9137], ["O", 0.4035, 0.1517, 0.33], ["Tm", 0.6415, 0.4552, 0.8821], ["O", 0.6035, 0.5706, 0.7379], ["Tm", 0.5389, 0.0788, 0.9266], ["Sr", 0.1049, 0.2772, 0.013], ["O", 0.0103, 0.6428, 0.4257], ["O", 0.6135, 0.2809, 0.867], ["O", 0.8104, 0.5092, 0.8545], ["Tm", 0.8373, 0.8233, 0.5559], ["O", 0.8024, 0.1834, 0.7196], ["Tm", 0.349, 0.7357, 0.5508], ["O", 0.6912, 0.3787, 0.3171], ["Tm", 0.576, 0.5134, 0.3136], ["O", 0.9767, 0.1586, 0.8699], ["O", 0.9485, 0.9026, 0.43], ["Tm", 0.8884, 0.5567, 0.5138], ["O", 0.1655, 0.9269, 0.0729], ["Tm", 0.5835, 0.9364, 0.6223], ["O", 0.1442, 0.8789, 0.8455], ["O", 0.0801, 0.8021, 0.2502], ["Tm", 0.3039, 0.0512, 0.056], ["O", 0.3262, 0.5646, 0.6023], ["Tm", 0.6165, 0.2011, 0.701], ["O", 0.1241, 0.2586, 0.6355], ["Tm", 0.048, 0.7787, 0.7309], ["Tm", 0.82, 0.0045, 0.7773], ["O", 0.4317, 0.1558, 0.786], ["Tm", 0.8277, 0.4554, 0.1969], ["O", 0.0546, 0.4038, 0.85], ["Sr", 0.3235, 0.785, 0.2486], ["O", 0.4235, 0.9429, 0.956], ["O", 0.2792, 0.3892, 0.076], ["Sr", 0.3125, 0.9725, 0.7684], ["O", 0.6827, 0.1622, 0.3668], ["O", 0.2578, 0.6668, 0.3948], ["Tm", 0.1076, 0.7904, 0.4277], ["O", 0.6248, 0.3337, 0.5687], ["O", 0.6882, 0.4375, 0.0662], ["O", 0.2685, 0.071, 0.5936], ["O", 0.5156, 0.1019, 0.5586], ["O", 0.917, 0.1629, 0.44], ["O", 0.706, 0.929, 0.4865], ["Sr", 0.0584, 0.3148, 0.4426], ["O", 0.7272, 0.8408, 0.7048], ["O", 0.3709, 0.3934, 0.7487], ["O", 0.446, 0.83, 0.6776], ["O", 0.0532, 0.6599, 0.8773], ["O", 0.1791, 0.789, 0.6056], ["Tm", 0.0611, 0.0104, 0.9305], ["Tm", 0.089, 0.9837, 0.2315], ["Tm", 0.4891, 0.4734, 0.6278], ["Tm", 0.9741, 0.2916, 0.7286], ["O", 0.6774, 0.7166, 0.9398], ["Sr", 0.211, 0.5251, 0.7704], ["Tm", 0.6293, 0.6166, 0.0788], ["O", 0.9045, 0.3866, 0.5863], ["Sr", 0.0645, 0.0473, 0.5501], ["O", 0.8883, 0.9383, 0.9334], ["Sr", 0.4034, 0.3133, 0.9253], ["O", 0.6335, 0.0298, 0.7749], ["O", 0.9528, 0.9273, 0.6788], ["Sr", 0.0979, 0.5624, 0.2545], ["Tm", 0.166, 0.7506, 0.9859], ["O", 0.4988, 0.5749, 0.4611], ["Tm", 0.3085, 0.281, 0.2299], ["O", 0.4785, 0.635, 0.1865], ["O", 0.9094, 0.4308, 0.361], ["O", 0.7362, 0.8889, 0.2375], ["O", 0.4426, 0.1713, 0.0673], ["O", 0.1904, 0.1449, 0.1748], ["O", 0.7134, 0.6108, 0.2363], ["Tm", 0.3095, 0.239, 0.6582], ["O", 0.1962, 0.961, 0.3809], ["O", 0.9336, 0.5913, 0.1259], ["O", 0.4499, 0.3861, 0.2948], ["Tm", 0.8099, 0.0275, 0.3623], ["Tm", 0.5225, 0.2419, 0.4366], ["Sr", 0.6075, 0.2339, 0.1802], ["O", 0.9186, 0.0338, 0.1904], ["O", 0.9284, 0.3649, 0.0697], ["Tm", 0.7892, 0.2995, 0.4548], ["O", 0.7686, 0.6829, 0.4633], ["O", 0.3842, 0.3377, 0.5237], ["Tm", 0.3285, 0.4917, 0.4269]]}, "structure_after_r2scan": {"lattice_angstrom": [[11.75, -0.269, 0.048], [-0.269, 11.584, -0.108], [0.048, -0.108, 11.873]], "sites_fractional": [["O", 0.524, 0.5152, 0.9807], ["Sr", 0.8018, 0.2416, 0.9721], ["Tm", 0.3706, 0.5436, 0.0856], ["Sr", 0.8827, 0.7229, 0.2731], ["O", 0.4508, 0.8784, 0.446], ["O", 0.239, 0.6472, 0.1303], ["Tm", 0.7562, 0.7317, 0.8018], ["Sr", 0.6188, 0.7877, 0.3513], ["Sr", 0.4806, 0.7551, 0.8596], ["Tm", 0.3622, 0.0391, 0.4374], ["O", 0.2003, 0.3848, 0.3422], ["O", 0.8864, 0.6886, 0.67], ["Tm", 0.9362, 0.5313, 0.9669], ["Tm", 0.7795, 0.9204, 0.049], ["O", 0.1768, 0.1147, 0.933], ["O", 0.687, 0.0651, 0.0186], ["O", 0.3185, 0.6404, 0.917], ["O", 0.4249, 0.1692, 0.3193], ["Tm", 0.6529, 0.4609, 0.8729], ["O", 0.6135, 0.5972, 0.7488], ["Tm", 0.5368, 0.0761, 0.9134], ["Sr", 0.0774, 0.2598, 0.059], ["O", 0.0101, 0.6208, 0.4382], ["O", 0.6193, 0.2775, 0.8676], ["O", 0.7855, 0.5961, 0.9107], ["Tm", 0.8339, 0.8273, 0.5488], ["O", 0.7963, 0.1916, 0.6757], ["Tm", 0.3454, 0.7504, 0.5553], ["O", 0.628, 0.3605, 0.2856], ["Tm", 0.5659, 0.527, 0.2969], ["O", 0.9348, 0.1275, 0.8499], ["O", 0.9511, 0.8999, 0.4126], ["Tm", 0.8694, 0.5545, 0.5251], ["O", 0.223, 0.8956, 0.1034], ["Tm", 0.5728, 0.9463, 0.6013], ["O", 0.1395, 0.8718, 0.8603], ["O", 0.0812, 0.7752, 0.2525], ["Tm", 0.2961, 0.053, 0.0424], ["O", 0.3357, 0.5774, 0.6089], ["Tm", 0.6019, 0.2135, 0.6988], ["O", 0.1488, 0.309, 0.6722], ["Tm", 0.0397, 0.7793, 0.7373], ["Tm", 0.8145, 0.0176, 0.7517], ["O", 0.4206, 0.1619, 0.7815], ["Tm", 0.8114, 0.4163, 0.2139], ["O", 0.9759, 0.37, 0.8977], ["Sr", 0.3309, 0.7901, 0.2455], ["O", 0.4072, 0.946, 0.9311], ["O", 0.2698, 0.3754, 0.0736], ["Sr", 0.2936, 0.9819, 0.7589], ["O", 0.7003, 0.1665, 0.387], ["O", 0.2595, 0.6746, 0.4004], ["Tm", 0.1085, 0.7782, 0.4297], ["O", 0.6348, 0.3551, 0.5756], ["O", 0.7393, 0.4321, 0.0376], ["O", 0.265, 0.0918, 0.5775], ["O", 0.5094, 0.1205, 0.5521], ["O", 0.9368, 0.1608, 0.4557], ["O", 0.7114, 0.9362, 0.4734], ["Sr", 0.0549, 0.3412, 0.4682], ["O", 0.712, 0.8577, 0.6818], ["O", 0.4119, 0.4016, 0.7445], ["O", 0.4363, 0.8471, 0.6827], ["O", 0.0639, 0.6418, 0.8786], ["O", 0.1733, 0.7997, 0.6091], ["Tm", 0.028, 0.9962, 0.9269], ["Tm", 0.1012, 0.957, 0.2191], ["Tm", 0.5083, 0.5001, 0.6221], ["Tm", 0.9753, 0.2828, 0.7421], ["O", 0.6658, 0.7842, 0.9727], ["Sr", 0.2286, 0.5151, 0.771], ["Tm", 0.6554, 0.6244, 0.0646], ["O", 0.9174, 0.398, 0.6179], ["Sr", 0.0722, 0.0358, 0.5313], ["O", 0.8685, 0.8843, 0.8787], ["Sr", 0.4083, 0.3162, 0.9264], ["O", 0.6277, 0.0433, 0.757], ["O", 0.956, 0.9309, 0.664], ["Sr", 0.1108, 0.557, 0.2546], ["Tm", 0.1893, 0.7399, 0.985], ["O", 0.5027, 0.5889, 0.4524], ["Tm", 0.3074, 0.2868, 0.2309], ["O", 0.5028, 0.6623, 0.1759], ["O", 0.8635, 0.4147, 0.3958], ["O", 0.7538, 0.9039, 0.2291], ["O", 0.4488, 0.1648, 0.0564], ["O", 0.1957, 0.1343, 0.1821], ["O", 0.7211, 0.5988, 0.2246], ["Tm", 0.3248, 0.2558, 0.6491], ["O", 0.2091, 0.9451, 0.3754], ["O", 0.9473, 0.5394, 0.1436], ["O", 0.4007, 0.4577, 0.2573], ["Tm", 0.8175, 0.031, 0.3614], ["Tm", 0.5447, 0.2638, 0.4306], ["Sr", 0.6091, 0.1708, 0.1882], ["O", 0.9648, 0.9742, 0.0938], ["O", 0.8828, 0.2644, 0.1515], ["Tm", 0.8024, 0.2755, 0.5082], ["O", 0.7693, 0.6854, 0.4505], ["O", 0.401, 0.3556, 0.5104], ["Tm", 0.3278, 0.5018, 0.4266]]}, "notes_on_the_results": {"known_limit": "Against 12 measured cases on GaN and SiC, ten of this method's conduction edges were within about 0.8 eV, as often high as low. MgO's was about 3 eV too low, and that of an oxide of Al and Ti 1.5 eV too high. So a change in the barrier for electrons between insulators was no better than predicting none. Where our DFT code holds a lanthanide's 4f shell in the core, it uses pslibrary's PAW files with an added f projector. That projector was set by agreement with VASP, so a repeat in VASP isn't wholly independent. "}, "run_times": ["r²SCAN and HSE06 on the channel's crystal in our DFT code (4 atoms): 11 s on 16 vCPUs (Intel Xeon).", "melt, quench and vibrations of the glass with PET-MAD, 6 runs (101 atoms): 1,858 to 2,205 s each on 4 vCPUs (AMD EPYC).", "r²SCAN relaxation of the glass in our DFT code, 6 runs (101 atoms): 130 to 742 s each on 16 vCPUs (AMD EPYC, Intel Xeon).", "levels of the glass in our DFT code, once with HSE06 and twice with dielectric-dependent PBE0, 6 runs (101 atoms): 236 to 403 s each on 16 vCPUs (AMD EPYC, Intel Xeon).", "melt and quench of the insulator on the channel with PET-MAD, 10 runs (278 atoms): 1,214 to 5,338 s each on 16 vCPUs (AMD EPYC, Intel Xeon).", "r²SCAN relaxation of the stack in our DFT code, 10 runs (368 atoms): 481 to 932 s each on 16 vCPUs (AMD EPYC, Intel Xeon)."]}